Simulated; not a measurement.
{"material": "amorphous SiO₂/largely crystalline HfO₂ with an oxide layer of 75% Lu and 25% P", "family": "dipole layers between amorphous silica and largely crystalline hafnia", "design": {"dopant": "Lu", "codopant": "P", "share": 25}, "added_cations_1e14_per_cm2": {"Lu": 5.44, "P": 1.81}, "method": "Learned potentials made this structure. NEP89 quenched the two films, and PET-MAD relaxed them, and then, with every mass set to 25 u, melted the middle of the stack at 5000 K, held it at 3200 K for 4.5 ps, cooled it to 1400 K in 9 ps and then to 100 K, and relaxed it. r²SCAN at 500 eV (PAW, Γ point, dipole correction) then relaxed it for up to 12 steps, towards 0.12 eV/Å. Atoms tagged 0 stayed where the potentials put them, and those tagged 2 moved as one body. The undoped stacks' and crystalline oxides' values were calculated beforehand in the DFT code, with the same PAW files. A threshold shift is the vacuum step of a blank, which is the same stack with a layer of HfO₂, less this stack's. In trials with P alone, no chain of bonds joined the silica to the hafnia in 3 of 16 cells. The shift of such a cell is that of two separate faces with the oxide between them, and not of a bonded gate stack.", "check_against_measurements": "This method missed its check: for six elements, differences between mean shifts were 0.32 V off, where 0.25 was allowed and predicting no change gives 0.44. That supports a large change's direction, and not its size. The other quantities are unchecked. No measured shift was compared for Lu. No measured shift was compared for P.", "limits": "There is no silicon channel, gate metal or fixed charge, and the layer was put at the interface by hand. The potentials have no explicit long-range electrostatics. PET-MAD's energies favour large dipoles more than r²SCAN's do, so it probably exaggerates differences between layers. The slab's free faces can set its gap. The melt's height is fixed by an assumed volume for each oxide, which the added thickness mostly repeats.", "note": "This is one small glass. Its step scatters from glass to glass by 0.6 to 1.2 V, depending on the layer, so only the mean of many is a prediction. A state's shares are as the DFT code divides it among the atoms, and another division would give other shares.", "zero_of_the_shifts": "The blank only adds HfO₂ to HfO₂, which should shift nothing, yet its vacuum step lies 0.26 ± 0.05 V from that of the stack with no layer, for an unknown cause. So the zero of these shifts is unsure by about that much, and those from the blank were mostly more negative than the measured ones.", "threshold_shift_of_all_cells_V": {"mean": -0.301, "standard_error": 0.088, "cells": 125, "mean_from_the_stack_with_no_layer": -0.046}, "r2SCAN": {"vacuum_step_hafnia_less_silica_eV": -0.669, "slab_gap_eV": 4.153, "highest_filled_state_shares": {"O": 0.96, "Si": 0.0, "Hf": 0.04, "Lu": 0.0, "P": 0.0}, "lowest_empty_state_shares": {"O": 0.44, "Si": 0.0, "Hf": 0.54, "Lu": 0.01, "P": 0.0}, "threshold_shift_V": -0.975, "largest_force_left_eV_per_angstrom": 0.06, "dopants": {"Lu": {"effective_coordination_number": 5.09, "oxygen_bond_angstrom": 2.19, "share_of_its_oxygens_on_Si": 0.5, "share_of_its_oxygens_on_Hf": 0.42}, "P": {"effective_coordination_number": 3.93, "oxygen_bond_angstrom": 1.536, "share_of_its_oxygens_on_Si": 0.12, "share_of_its_oxygens_on_Hf": 0.62}}, "Si_O_Si_bridges": 43, "oxygens_on_one_Si": 10, "O_O_bonds": 0}, "structure_from_the_learned_potentials": {"cell_angstrom": [10.5, 10.5, 29.0], "elements": "O Si Si O O Si Si O O Si O O Si O O O O O Si O O O O O O O O O Si O O Si O O O Si Si O O O Si O O O Si O O Si O O Si Si Si O Si O O O O Si O O Si Si Si O Si Si O O O O O O Hf O Hf Hf O O O O Hf Hf O Hf O O O O O O Hf Hf O O Hf Hf O O Hf O O Hf Hf O O O O Hf Hf O O Hf O O Hf O O O O O Hf O O Hf O Hf O Hf O O O O Hf O O O Hf O O O O Hf O O O Lu Lu O P O O O O O O O O Lu P Lu Lu O Lu O", "tags": "0111010000010110100011110101010100000000111101111010001110010101110110011122112221212211122212112211221222211112112111221212121112222212112211211111111111111111111111", "positions_angstrom": [[0.079, 10.281, 7.434], [6.38, 0.377, 11.863], [7.214, 6.49, 9.618], [0.941, 3.609, 9.632], [1.404, 2.57, 7.23], [6.756, 3.542, 8.795], [5.028, 10.358, 6.798], [2.867, 2.865, 5.12], [10.083, 4.404, 7.453], [9.795, 4.608, 5.842], [2.537, 8.238, 8.202], [8.102, 3.088, 9.599], [1.362, 2.436, 5.608], [10.454, 8.262, 9.903], [2.901, 10.495, 13.01], [9.0, 10.304, 5.274], [8.665, 6.503, 8.915], [5.268, 10.115, 8.377], [1.043, 3.939, 8.03], [8.203, 4.44, 5.491], [8.616, 9.066, 8.472], [6.3, 7.707, 9.089], [9.656, 2.965, 11.647], [8.255, 5.286, 13.344], [4.459, 1.349, 6.494], [6.666, 3.969, 19.495], [0.972, 0.906, 5.218], [4.159, 8.514, 10.221], [0.024, 10.211, 5.796], [1.327, 4.488, 12.14], [4.045, 9.175, 6.265], [5.249, 2.942, 11.128], [6.815, 3.069, 7.274], [0.403, 8.743, 5.275], [2.076, 5.134, 7.635], [9.358, 0.05, 8.486], [3.682, 5.298, 7.857], [0.218, 3.483, 5.081], [10.279, 6.094, 5.392], [7.656, 1.917, 5.155], [3.054, 7.515, 9.603], [10.07, 6.62, 11.898], [7.822, 9.346, 15.432], [4.064, 3.877, 11.466], [0.621, 7.326, 6.015], [3.654, 5.973, 9.404], [6.397, 10.279, 13.322], [5.556, 9.054, 9.568], [6.422, 9.759, 10.718], [2.228, 7.192, 5.804], [0.513, 7.77, 11.289], [4.264, 2.882, 5.966], [7.805, 0.562, 6.02], [8.265, 0.832, 7.565], [8.118, 2.761, 11.175], [5.53, 2.797, 9.53], [6.52, 5.13, 9.064], [6.435, 10.212, 6.016], [4.238, 3.925, 7.223], [8.539, 6.556, 12.475], [4.31, 6.599, 7.103], [0.6, 0.76, 13.929], [3.308, 7.849, 6.813], [0.765, 3.337, 11.241], [2.034, 1.305, 13.257], [9.811, 0.6, 9.889], [7.058, 3.302, 5.703], [9.578, 7.795, 8.651], [2.044, 7.22, 10.899], [5.545, 3.432, 5.086], [0.199, 7.421, 7.6], [7.857, 1.193, 11.68], [0.881, 7.663, 19.551], [4.604, 5.467, 18.471], [4.178, 3.808, 22.393], [0.296, 3.811, 23.867], [6.146, 9.299, 19.87], [6.637, 0.601, 15.083], [5.593, 5.563, 21.91], [3.064, 5.558, 22.105], [2.738, 0.307, 23.916], [7.738, 3.74, 16.217], [6.842, 2.057, 23.493], [2.702, 6.974, 18.925], [8.315, 5.558, 22.105], [6.842, 9.056, 23.493], [7.469, 6.633, 11.218], [3.982, 4.364, 16.356], [4.244, 7.206, 20.296], [7.987, 7.306, 23.917], [5.547, 3.811, 23.865], [5.591, 2.061, 21.908], [6.84, 7.635, 16.852], [1.593, 9.055, 23.495], [7.106, 0.643, 19.603], [2.402, 2.224, 17.369], [1.592, 5.557, 23.496], [4.179, 7.308, 22.394], [1.92, 5.179, 18.764], [4.709, 5.303, 13.689], [1.592, 2.057, 23.493], [0.297, 0.311, 23.867], [2.426, 10.038, 15.822], [9.43, 3.808, 22.393], [9.429, 7.309, 22.393], [0.296, 7.312, 23.869], [0.342, 2.062, 21.91], [7.02, 7.563, 20.394], [2.988, 7.285, 16.946], [0.982, 9.541, 19.683], [8.737, 0.129, 18.469], [3.065, 9.057, 22.105], [5.174, 1.416, 11.659], [6.002, 5.986, 19.933], [7.988, 0.306, 23.916], [5.393, 8.552, 18.193], [4.09, 6.281, 15.371], [4.031, 3.41, 20.192], [2.737, 7.305, 23.918], [3.064, 2.06, 22.104], [8.387, 1.886, 14.64], [8.314, 9.058, 22.105], [3.201, 3.809, 18.375], [2.738, 3.807, 23.919], [5.14, 2.629, 17.857], [9.428, 0.309, 22.392], [4.658, 0.312, 20.243], [5.636, 2.127, 19.791], [9.993, 2.599, 16.522], [4.178, 0.308, 22.392], [5.546, 0.312, 23.866], [0.343, 5.562, 21.911], [8.314, 2.059, 22.103], [5.546, 7.311, 23.869], [3.85, 9.222, 16.965], [0.343, 9.061, 21.909], [0.189, 10.342, 17.89], [2.742, 9.288, 18.72], [6.843, 5.557, 23.495], [5.593, 9.061, 21.91], [7.873, 1.33, 16.93], [8.571, 7.114, 15.79], [7.988, 3.807, 23.918], [6.11, 4.44, 17.42], [7.864, 8.958, 18.204], [5.064, 0.273, 16.238], [6.758, 3.486, 11.801], [3.99, 2.215, 15.812], [1.81, 8.986, 14.057], [0.544, 9.066, 12.22], [8.575, 2.459, 16.054], [9.703, 0.067, 20.223], [2.734, 7.016, 13.986], [2.564, 2.391, 14.296], [5.108, 8.05, 15.704], [7.089, 6.128, 18.133], [6.127, 5.766, 15.824], [10.257, 8.802, 14.902], [1.393, 1.863, 11.754], [6.56, 4.368, 14.115], [8.847, 8.298, 14.878], [3.088, 5.529, 12.309], [1.001, 1.062, 16.274], [8.402, 7.96, 13.39], [10.07, 0.488, 11.965], [5.802, 2.397, 14.701]]}, "structure_after_r2SCAN": {"cell_angstrom": [10.5, 10.5, 29.0], "elements": "O Si Si O O Si Si O O Si O O Si O O O O O Si O O O O O O O O O Si O O Si O O O Si Si O O O Si O O O Si O O Si O O Si Si Si O Si O O O O Si O O Si Si Si O Si Si O O O O O O Hf O Hf Hf O O O O Hf Hf O Hf O O O O O O Hf Hf O O Hf Hf O O Hf O O Hf Hf O O O O Hf Hf O O Hf O O Hf O O O O O Hf O O Hf O Hf O Hf O O O O Hf O O O Hf O O O O Hf O O O Lu Lu O P O O O O O O O O Lu P Lu Lu O Lu O", "tags": "0111010000010110100011110101010100000000111101111010001110010101110110011122112221212211122212112211221222211112112111221212121112222212112211211111111111111111111111", "positions_angstrom": [[0.079, 10.281, 7.434], [6.411, 0.365, 11.86], [7.219, 6.489, 9.604], [0.949, 3.613, 9.626], [1.404, 2.57, 7.23], [6.768, 3.536, 8.798], [5.028, 10.358, 6.798], [2.867, 2.865, 5.12], [10.083, 4.404, 7.453], [9.795, 4.608, 5.842], [2.537, 8.238, 8.202], [8.117, 3.078, 9.587], [1.362, 2.436, 5.608], [10.455, 8.275, 9.888], [2.928, 10.494, 12.949], [9.0, 10.304, 5.274], [8.667, 6.499, 8.896], [5.268, 10.115, 8.377], [1.043, 3.939, 8.03], [8.203, 4.44, 5.491], [8.615, 9.067, 8.458], [6.301, 7.701, 9.072], [9.674, 2.988, 11.63], [8.294, 5.26, 13.292], [4.459, 1.349, 6.494], [6.682, 4.02, 19.508], [0.972, 0.906, 5.218], [4.176, 8.507, 10.219], [0.024, 10.211, 5.796], [1.358, 4.512, 12.118], [4.045, 9.175, 6.265], [5.271, 2.924, 11.122], [6.815, 3.069, 7.274], [0.403, 8.743, 5.275], [2.076, 5.134, 7.635], [9.358, 0.05, 8.486], [3.682, 5.298, 7.857], [0.218, 3.483, 5.081], [10.279, 6.094, 5.392], [7.656, 1.917, 5.155], [3.066, 7.517, 9.6], [10.08, 6.606, 11.844], [7.95, 9.399, 15.37], [4.074, 3.848, 11.455], [0.621, 7.326, 6.015], [3.664, 5.969, 9.401], [6.435, 10.257, 13.313], [5.57, 9.052, 9.564], [6.452, 9.75, 10.706], [2.228, 7.192, 5.804], [0.52, 7.77, 11.266], [4.264, 2.882, 5.966], [7.805, 0.562, 6.02], [8.265, 0.832, 7.565], [8.141, 2.762, 11.166], [5.542, 2.786, 9.52], [6.525, 5.125, 9.06], [6.435, 10.212, 6.016], [4.238, 3.925, 7.223], [8.56, 6.549, 12.446], [4.31, 6.599, 7.103], [0.648, 0.748, 13.913], [3.308, 7.849, 6.813], [0.785, 3.35, 11.241], [2.072, 1.304, 13.231], [9.809, 0.598, 9.888], [7.058, 3.302, 5.703], [9.573, 7.796, 8.647], [2.048, 7.221, 10.878], [5.545, 3.432, 5.086], [0.199, 7.421, 7.6], [7.88, 1.193, 11.669], [0.899, 7.732, 19.542], [4.63, 5.503, 18.43], [4.155, 3.891, 22.379], [0.273, 3.894, 23.854], [6.137, 9.371, 19.873], [6.697, 0.614, 15.062], [5.57, 5.646, 21.897], [3.041, 5.641, 22.091], [2.715, 0.39, 23.902], [7.776, 3.749, 16.184], [6.819, 2.14, 23.48], [2.699, 7.022, 18.883], [8.292, 5.642, 22.092], [6.82, 9.14, 23.48], [7.477, 6.646, 11.202], [4.006, 4.38, 16.317], [4.225, 7.263, 20.272], [7.964, 7.39, 23.904], [5.524, 3.894, 23.852], [5.568, 2.144, 21.894], [6.889, 7.657, 16.878], [1.57, 9.139, 23.481], [7.109, 0.706, 19.561], [2.446, 2.247, 17.345], [1.569, 5.64, 23.482], [4.156, 7.391, 22.381], [1.929, 5.223, 18.727], [4.784, 5.325, 13.669], [1.569, 2.14, 23.48], [0.274, 0.394, 23.853], [2.482, 10.056, 15.784], [9.407, 3.891, 22.38], [9.406, 7.393, 22.38], [0.273, 7.396, 23.856], [0.319, 2.145, 21.896], [6.994, 7.634, 20.391], [3.044, 7.31, 16.911], [1.01, 9.604, 19.668], [8.756, 0.169, 18.461], [3.042, 9.14, 22.092], [5.203, 1.397, 11.645], [5.99, 6.05, 19.928], [7.965, 0.39, 23.902], [5.424, 8.594, 18.189], [4.155, 6.291, 15.364], [4.037, 3.484, 20.168], [2.714, 7.388, 23.904], [3.041, 2.143, 22.091], [8.424, 1.931, 14.568], [8.291, 9.142, 22.092], [3.218, 3.863, 18.343], [2.715, 3.89, 23.905], [5.18, 2.672, 17.845], [9.405, 0.392, 22.379], [4.652, 0.384, 20.225], [5.643, 2.188, 19.792], [10.068, 2.676, 16.398], [4.155, 0.392, 22.379], [5.523, 0.395, 23.852], [0.32, 5.646, 21.897], [8.292, 2.142, 22.09], [5.523, 7.394, 23.855], [3.901, 9.239, 16.935], [0.32, 9.144, 21.896], [0.214, 10.412, 17.876], [2.76, 9.316, 18.676], [6.82, 5.64, 23.481], [5.57, 9.144, 21.897], [7.978, 1.352, 16.867], [8.582, 7.116, 15.773], [7.965, 3.89, 23.904], [6.168, 4.467, 17.439], [7.908, 8.994, 18.181], [5.136, 0.295, 16.229], [6.773, 3.48, 11.78], [4.049, 2.234, 15.8], [1.87, 8.976, 14.03], [0.568, 9.058, 12.202], [8.645, 2.492, 15.982], [9.718, 0.127, 20.204], [2.803, 7.024, 13.957], [2.612, 2.378, 14.274], [5.18, 8.066, 15.697], [7.116, 6.167, 18.152], [6.174, 5.772, 15.831], [10.342, 8.699, 14.863], [1.407, 1.877, 11.743], [6.612, 4.365, 14.127], [8.906, 8.28, 14.853], [3.146, 5.537, 12.303], [1.056, 1.086, 16.256], [8.438, 7.941, 13.369], [10.088, 0.49, 11.974], [5.844, 2.386, 14.646]]}, "run_times": ["melt and quench of 2 cells with the learned potential PET-MAD, 64 runs (166 atoms): 4,031 to 7,036 s each on 4 vCPUs (AMD EPYC).", "r²SCAN relaxation, 126 runs (166 atoms): 109 to 1,159 s each on 16 vCPUs (AMD EPYC, Intel Xeon).", "HSE06 single point, 4 runs (166 atoms): 487 to 1,197 s each on 16 vCPUs (AMD EPYC, Intel Xeon)."]}